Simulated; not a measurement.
{"formula": "C8H6O5Zn", "space_group": "C2/c", "property": "electronic permittivity and Born charges", "method": {"name": "HSE06 perturbation theory, with the ions held, on the structure from r²SCAN+rVV10", "program": "dft", "known_error": "In our tests of HSE06 on 19 crystals without moments, the electronic permittivity was typically 2% from the measured one, and at worst 35% too low, but no tested crystal was molecular or hydrogen-bonded."}, "notes": ["The indices and the reflectance, at normal incidence, hold well below the gap and above the vibrations, and the polarisability is by Clausius and Mossotti's relation. A single permittivity is a mean over directions, and the single index and the reflectance follow from the mean electronic permittivity. The principal indices are listed lowest first, and the birefringence is their spread.", "Tensors have x along a and y in the plane of a and b, and a Born tensor is that of the atom at its site's listed position, with a row for each direction of the field. An element's sites are numbered in the structure's order.", "The structure's stability wasn't tested in HSE06.", "The remaining notes are on the crystal's structure and ground state.", "The gap in r²SCAN+rVV10 is typically 20 to 30% too narrow, by our tests."], "values": {"electronic_permittivity": 2.81, "refractive_index": 1.68, "principal_refractive_indices": [1.508, 1.684, 1.819], "birefringence": 0.311, "reflectance_below_the_gap": 0.064, "electronic_polarisability_Å3_per_formula_unit": 17.8, "electronic_permittivity_tensor": [[3.3, 0, 0.09], [0, 2.84, 0], [0.09, 0, 2.28]], "born_charges_e": [{"site": "Zn", "mean": 2.48, "tensor": [[2.84, 0, -0.53], [0, 2.21, 0], [0.07, 0, 2.4]]}, {"site": "H1", "mean": 0.72, "tensor": [[0.61, -0.48, 0.35], [-0.34, 0.91, -0.55], [0.18, -0.34, 0.63]]}, {"site": "H2", "mean": 0.13, "tensor": [[0.1, 0.07, 0.02], [0.08, 0.12, -0.04], [0.01, -0.02, 0.16]]}, {"site": "H3", "mean": 0.11, "tensor": [[0.1, 0.02, -0.02], [0.02, 0.04, 0.04], [-0.01, 0.01, 0.2]]}, {"site": "C1", "mean": 2.07, "tensor": [[3.19, 0.08, 0.12], [0.07, 2.17, 0.8], [-0.07, 1.13, 0.85]]}, {"site": "C2", "mean": -0.29, "tensor": [[-0.78, -0.28, -0.21], [-0.35, -0.04, -0.04], [-0.15, -0.07, -0.06]]}, {"site": "C3", "mean": -0.1, "tensor": [[0.02, 0.04, 0.03], [-0.25, -0.17, 0], [-0.11, -0.02, -0.14]]}, {"site": "C4", "mean": -0.06, "tensor": [[-0.11, -0.09, -0.04], [0.3, 0.02, 0.1], [0.1, 0.1, -0.09]]}, {"site": "O1", "mean": -1.34, "tensor": [[-1.18, 0, -0.32], [0, -1.74, 0], [-0.15, 0, -1.1]]}, {"site": "O2", "mean": -1.67, "tensor": [[-2.45, 0.64, 0.32], [0.5, -1.41, 0.08], [0.35, -0.17, -1.16]]}, {"site": "O3", "mean": -1.48, "tensor": [[-1.52, 0.39, -0.15], [0.45, -1.86, 0.71], [-0.28, 0.82, -1.05]]}]}, "structure": {"cell": {"a": 17.934, "b": 6.446, "c": 6.862, "beta": 92.5}, "sites": [["Zn", "4e", 0, 0.1897, 0.25], ["H", "8f", 0.0231, 0.4095, 0.848], ["H", "8f", 0.1392, 0.4626, 0.0701], ["H", "8f", 0.233, 0.1046, 0.3661], ["C", "8f", 0.1024, 0.0851, 0.9257], ["C", "8f", 0.1787, 0.1708, 0.9632], ["C", "8f", 0.1879, 0.3709, 0.0388], ["C", "8f", 0.2411, 0.0503, 0.9245], ["O", "4e", 0, 0.4959, 0.25], ["O", "8f", 0.0459, 0.193, 0.9653], ["O", "8f", 0.0972, 0.0947, 0.3525]], "relaxed_in": "r²SCAN+rVV10", "starting_structure": "a measured one from the Crystallography Open Database"}, "ground_state": {"method": "r²SCAN+rVV10", "program": "dft", "energy_above_hull_meV_per_atom": 148, "magnetic_order": "none"}, "run_times": {"this_property": ["HSE06 single point (40 atoms, 9 k-points): 22 s on 16 vCPUs (Intel Xeon).", "HSE06 DFPT permittivity and Born charges with their ground state (40 atoms, 9 k-points, further k-points of its own for the field's response): 79 s on 16 vCPUs (Intel Xeon).", "Together these used 27 vCPU-minutes."]}}